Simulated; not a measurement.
{"formula": "Mg3MnSe4", "space_group": "P2/c", "property": "relaxed structure and formation energy", "method": {"name": "r²SCAN", "program": "dft", "known_error": "On compounds other than oxides and halides in our tests, it missed measured formation enthalpies by 0.06 eV per atom and volumes by 1.6% on average. Its competing phases and elements may have used any of our builds. Put on one zero, their energies agreed within 0.13 meV per atom in nine of ten, but about one magnetic run in fifty ended in another state."}, "notes": ["A learned potential took the relaxation's first steps, and DFT finished it. No distortion of lower symmetry was looked for, except any that an order of spins or orbitals brings, so the crystal may be unstable against one.", "The hull is built from a list of measured and predicted phases of these elements, in the same method. Most of those were relaxed by a learned potential and then loosely by DFT, which in a few left the potential's cell as it was.", "In our tests the cohesive energies of 22 transition metals missed by 0.4 eV per atom on average, and a compound carries its elements' errors in proportion.", "A label such as Mg1 counts that element's sites, in the structure's order.", "The formation energy is relative to hcp Mg, antiferromagnetic δ-Mn (lower in r²SCAN than its usual form) and trigonal Se.", "Its gap is called direct or indirect in the zone of the magnetic cell, which is twice as large as the crystal's primitive cell and folds its bands.", "r²SCAN can choose the wrong magnetic order, or give one to a crystal that really has none."], "caution": "Some of these results are doubtful; see the notes after them.", "structure": {"cell": {"a": 6.693, "b": 7.734, "c": 6.694, "beta": 109.42}, "sites": [["Mg", "2e", 0, 0.1248, 0.25], ["Mg", "2e", 0, 0.6254, 0.25], ["Mg", "2f", 0.5, 0.3747, 0.25], ["Mn", "2f", 0.5, 0.8747, 0.25], ["Se", "4g", 0.2504, 0.3746, 0.5005], ["Se", "4g", 0.2512, 0.1243, 0.9999]], "relaxed_in": "r²SCAN", "before_relaxation": {"source": "a calculated one from the Alexandria database", "space_group": "P2/c", "cell": {"a": 6.726, "b": 7.776, "c": 6.729, "beta": 109.47}, "sites": [["Mg", "2e", 0, 0.1248, 0.25], ["Mg", "2e", 0, 0.626, 0.25], ["Mg", "2f", 0.5, 0.374, 0.25], ["Mn", "2f", 0.5, 0.8743, 0.25], ["Se", "4g", 0.2511, 0.3739, 0.5014], ["Se", "4g", 0.2529, 0.1232, 0.9999]]}}, "values": {"formation_energy_eV_per_atom": -1.315, "energy_above_hull_meV_per_atom": 25, "cohesive_energy_eV_per_atom": 3.62, "band_gap_eV": 1.99, "gap_is_direct": false, "least_direct_gap_eV": 2.27, "density_g_per_cm3": 4.51, "volume_Å3_per_atom": 20.42, "magnetic_order": "antiferromagnetic", "kind_of_order_is_decided_in_this_method": true, "net_moment_μB_per_formula_unit": 0.0, "dimensions_of_bonding": 3, "is_polar": false, "nearest_neighbours_Å": {"Mn–Se": 2.72, "Mg–Se": 2.73}, "neighbours": {"Mg1": "6 Se (2 at 2.73 and 4 at 2.74 Å) [MgSe₆ octahedron]", "Mg2": "6 Se (2 at 2.73 and 4 at 2.74 Å) [MgSe₆ octahedron]", "Mg3": "6 Se (4 at 2.73 and 2 at 2.74 Å) [MgSe₆ octahedron]", "Mn": "6 Se (2 at 2.72 and 4 at 2.73 Å) [MnSe₆ octahedron]", "Se1": "1 Mn at 2.73 Å and 5 Mg (2 at 2.73 and 3 at 2.74 Å)", "Se2": "2 Mn at 2.72 and 2.73 Å and 4 Mg (2 at 2.73 and 2 at 2.74 Å)"}, "shortest_distances_of_other_pairs_Å": {"Mg–Mn": 3.86, "Mg–Mg": 3.86, "Mn–Mn": 3.87}, "lowest_mixture_of_other_formulas": [{"formula": "MgSe", "space_group": "P6_3mc", "share_of_atoms": 0.75, "formation_energy_eV_per_atom": -1.473, "structure_is_from": "the Materials Project"}, {"formula": "MnSe", "space_group": "F-43m", "share_of_atoms": 0.25, "formation_energy_eV_per_atom": -0.94, "structure_is_from": "the Materials Project"}], "energy_above_that_mixture_meV_per_atom": 25}, "notes_on_the_results": {"notes": ["Through its 6 Se, Mg1 shares edges with 8 Mg and 4 Mn, and corners with 4 Mg (Mg–Se–Mg 180°) and 2 Mn. Through its 6 Se, Mg2 shares edges with 10 Mg and 2 Mn, and corners with 2 Mg (Mg–Se–Mg 180°) and 4 Mn. Through its 6 Se, Mg3 shares edges with 8 Mg and 4 Mn, and corners with 6 Mg (Mg–Se–Mg 180°). Through its 6 Se, Mn shares edges with 10 Mg and 2 Mn, and corners with 6 Mg.", "Another structure of this formula, one built by analogy with a form of Cd₃MnSe₄, in space group Pmn2_1, lies 17 meV per atom below the crystal. That structure has a formation energy of −1.332 eV per atom and 26.1 Å³ per atom, and is listed with 16 atoms in its primitive cell. On its own mesh of k-points, that structure's gap is 2.6 eV in r²SCAN (a full calculation may find another magnetic order, and a gap that differs by about 1 eV).", "The MgSe in the mixture lies 11 meV per atom below a measured form, which is in space group Fm-3m (COD 9008673).", "The MnSe in the mixture lies 40 meV per atom below its usual form, which is in space group Fm-3m (COD 1541251).", "Without a U, the gap in r²SCAN of a compound with moments on an open d shell can be several times too narrow."]}, "run_times": {"relaxation_and_ground_state": ["The learned potential PET-OMat, first guess at the structure, which DFT may not use (16 atoms): 9 s on 4 vCPUs (AMD EPYC).", "r²SCAN single point, 6 runs (16 atoms, spin-polarised): from 15 s (36 k-points, light settings) to 24 s (36 k-points) on 4 vCPUs, summing to 2.0 min.", "r²SCAN single point, 11 runs (spin-polarised): from 6 s (32 atoms, 18 k-points, light settings) to 53 s (32 atoms, 63 k-points) on 16 vCPUs, summing to 3.9 min.", "r²SCAN relaxation (16 atoms, 36 k-points, spin-polarised, 5 steps): 17 s on 16 vCPUs (AMD EPYC).", "r²SCAN single point with band energies, 2 runs (32 atoms, 63 k-points, spin-polarised): 72 s (bands at 37 k-points) and 86 s (bands at 61 k-points) on 16 vCPUs (AMD EPYC).", "Together these used 2.0 vCPU-hours."]}}